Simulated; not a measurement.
{"formula": "InSiTe3", "space_group": "C2/m", "property": "Seebeck coefficient against doping and temperature", "of": {"carriers": "holes"}, "method": {"name": "Boltzmann equation at a constant relaxation time, on r²SCAN's bands with spin–orbit coupling and without rVV10", "program": "The DFT code and BoltzTraP2 26.3.1", "known_error": "In our tests on 18 doped crystals with gaps under 1 eV in r²SCAN, it missed 76 measured coefficients by 24 μV/K in the median, and nine in ten by under 100."}, "notes": ["BoltzTraP2 interpolated the bands from 351 k-points that symmetry leaves distinct, and misses further points near the edges by about 2 meV.", "Each mass is that of one parabolic band with as many holes and the same conductivity or Seebeck coefficient. Those are of the holes alone, and count the undoped crystal's own among them.", "The values without an axis are for grains of all orientations side by side. In so low a symmetry the axes are the conductivity's principal ones, which are found anew at each doping and temperature.", "While one sign of carrier conducts, the coefficient depends on how the relaxation time changes with energy, and not on its length. The second set of values has scattering in proportion to the density of states, which in doped crystals missed measurements by more, nearly always falling short, and sometimes had the wrong sign.", "The highest power factor is sought among the dopings of 10¹⁷ to 10²¹ per cm³ that give the coefficient the carriers' own sign, and leave the Fermi level within 0.5 eV of the gap.", "Doping only moves the Fermi level in the static crystal's bands, which is crude at 10²¹ per cm³. Phonon drag and polarons are left out, and whether the crystal can be so doped or so heated isn't calculated.", "The remaining notes are on the crystal's structure and ground state.", "Without spin–orbit coupling, a narrow gap in r²SCAN+rVV10 of a compound of Sb, Te, Hg or Tl can be too wide as well as too narrow.", "With spin–orbit coupling a gap in r²SCAN+rVV10 is usually too narrow, so it needn't be nearer the real one than the gap without."], "caution": "Some of these results are doubtful; see the notes after them.", "structure": {"cell": {"a": 7.067, "b": 12.245, "c": 7.675, "beta": 107.58}, "sites": [["In", "4g", 0, 0.1669, 0], ["Si", "4i", 0.4477, 0, 0.8418], ["Te", "4i", 0.2461, 0, 0.2591], ["Te", "8j", 0.2449, 0.1696, 0.7413]], "relaxed_in": "r²SCAN+rVV10", "starting_structure": "a calculated one from the Alexandria database"}, "values": {"net_doping_per_cm3": [1e+18, 1e+19, 1e+20, 1e+21], "seebeck_coefficient_microvolt_per_K": {"300 K": [442, 257, 137, 49], "600 K": [574, 410, 232, 89], "900 K": [-9, 369, 292, 123]}, "seebeck_coefficient_with_scattering_by_density_of_states_microvolt_per_K": {"300 K": [347, 158, 11, -14], "600 K": [458, 279, 100, -5], "900 K": [30, 283, 171, 24]}, "seebeck_coefficient_by_axis_microvolt_per_K": {"best conducting": {"300 K": [434, 248, 123, 41], "600 K": [563, 398, 228, 79], "900 K": [-24, 361, 285, 112]}, "second": {"300 K": [444, 259, 139, 52], "600 K": [586, 407, 222, 89], "900 K": [143, 407, 284, 118]}, "third": {"300 K": [508, 328, 200, 65], "600 K": [576, 474, 286, 116], "900 K": [-216, 284, 338, 160]}}, "conductivity_over_relaxation_time_1e18_per_ohm_m_s": {"300 K": [0.07, 0.67, 5.1, 27], "600 K": [0.043, 0.4, 3.6, 22], "900 K": [0.18, 0.31, 2.5, 17]}, "conductivity_over_relaxation_time_by_axis_1e18_per_ohm_m_s": {"best conducting": {"300 K": [0.11, 1.0, 7.1, 35], "600 K": [0.058, 0.55, 4.8, 28], "900 K": [0.24, 0.41, 3.2, 22]}, "second": {"300 K": [0.094, 0.9, 7.0, 32], "600 K": [0.057, 0.54, 4.7, 27], "900 K": [0.19, 0.39, 3.2, 21]}, "third": {"300 K": [0.011, 0.11, 1.3, 12], "600 K": [0.013, 0.12, 1.2, 10], "900 K": [0.12, 0.14, 1.0, 8.6]}}, "undoped_seebeck_coefficient_microvolt_per_K": {"600 K": -23, "900 K": -92}, "undoped_seebeck_coefficient_with_scattering_by_density_of_states_microvolt_per_K": {"600 K": 120, "900 K": -36}, "undoped_seebeck_coefficient_by_axis_microvolt_per_K": {"best conducting": {"600 K": -38, "900 K": -109}, "second": {"600 K": 224, "900 K": 62}, "third": {"600 K": -392, "900 K": -276}}, "undoped_conductivity_over_relaxation_time_1e18_per_ohm_m_s": {"600 K": 0.012, "900 K": 0.19}, "undoped_conductivity_over_relaxation_time_by_axis_1e18_per_ohm_m_s": {"best conducting": {"600 K": 0.016, "900 K": 0.25}, "second": {"600 K": 0.012, "900 K": 0.18}, "third": {"600 K": 0.0072, "900 K": 0.13}}, "undoped_carriers_of_each_sign_per_cm3": {"600 K": 1.4e+17, "900 K": 2.9e+18}, "fermi_level_below_the_valence_band_top_eV": {"300 K": [-0.06, 0.0, 0.09, 0.22], "600 K": [-0.22, -0.1, 0.03, 0.2], "900 K": [-0.32, -0.23, -0.05, 0.16]}, "conductivity_mass_in_electron_masses": {"300 K": [0.4, 0.42, 0.55, 1.1], "600 K": [0.69, 0.7, 0.79, 1.3], "900 K": [1.1, 1.1, 1.1, 1.6]}, "seebeck_mass_in_electron_masses": {"300 K": [0.67, 0.72, 1.2, 1.7], "600 K": [1.2, 1.2, 1.4, 1.6], "900 K": [1.5, 1.5, 1.5, 1.5]}, "highest_power_factor_over_relaxation_time_1e10_W_per_m_K2_s": {"300 K": 11, "600 K": 23, "900 K": 30}, "doping_at_that_power_factor_per_cm3": {"300 K": 2e+20, "600 K": 3e+20, "900 K": 5e+20}, "seebeck_coefficient_at_that_power_factor_microvolt_per_K": {"300 K": 106, "600 K": 155, "900 K": 176}, "gap_of_these_bands_eV": 0.66}, "ground_state": {"method": "r²SCAN+rVV10", "program": "dft", "energy_above_hull_meV_per_atom": 0, "magnetic_order": "none"}, "notes_on_the_results": {"notes": ["The undoped crystal's own electrons and holes change the coefficient by 10 μV/K or more up to 10¹⁸ per cm³ at 600 K and up to 10¹⁹ at 900 K, and the second set's often at heavier doping and lower temperature too. Those values, of which some even have their sign reversed, hang on the gap, and on giving electrons and holes the same relaxation time. r²SCAN usually makes a gap too narrow. HSE06 gives these bands a gap of 0.91 eV.", "The bands have a gap of 0.66 eV, against a gap of 0.79 eV without spin–orbit coupling.", "Within 0.3 eV of their top, the valence bands have maxima at the zone-boundary point k = (0, 0, 0.5) (one valley), at a point near k = (0.33, 1, −0.31) (2 valleys, 0.09 eV lower) and at the zone-boundary point k = (0, 1, 0) (one valley, 0.10 eV lower). Here k is in the reciprocal axes of the conventional cell. Valleys with a barrier of under 15 meV between them count as one.", "The undoped values hang on the gap, and the coefficient above all on the assumption that electrons and holes have the same relaxation time. At 600 K the two sets disagree even in its sign, so the bands alone don't settle it. At 300 K the gap is too wide for the sums to give them."]}, "run_times": {"this_property": ["r²SCAN single point, 2 runs (10 atoms): 6 s (30 k-points) and 16 s (135 k-points) on 4 vCPUs (AMD EPYC).", "r²SCAN single point with band energies (10 atoms, 80 k-points, bands at 131 k-points): 10 s on 16 vCPUs (AMD EPYC).", "r²SCAN single point with band energies, 2 runs (10 atoms, 80 k-points): 12 s (bands at 35 k-points) and 12 s (bands at 30 k-points) on 4 vCPUs (AMD EPYC).", "r²SCAN+SOC single point with band energies, 3 runs (10 atoms, 4×4×4 k-mesh): from 21 s (bands at 46 k-points) to 72 s (bands at 204 k-points) on 16 vCPUs (AMD EPYC), summing to 2.4 min.", "BoltzTraP2, band interpolation and Boltzmann transport (10 atoms, 7 bands, 351 irreducible k-points): 4 s on 4 vCPUs (AMD EPYC).", "BoltzTraP2, band interpolation and search for valleys (10 atoms, 7 bands, 351 irreducible k-points): 3 s on 4 vCPUs (AMD EPYC).", "Together these used 44 vCPU-minutes."]}}